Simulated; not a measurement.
{"formula": "La2Mn3CuGe4", "space_group": "P-4m2", "property": "magnetic moments under pressure", "method": {"name": "r²SCAN, from cells of slightly less and more volume with the shape and atoms relaxed, at 0 K", "program": "dft", "known_error": "In our tests of r²SCAN on three strongly magnetic metals, the net moment's fall with pressure was within 12% of the measured one in two of them, but three times too small in YFe₂, and in 29 crystals whose d ln m/d ln V was 1 or more, another meta-GGA found no magnetic order in half, and typically differed by a factor of two in the rest."}, "notes": ["The remaining notes are on the crystal's structure and ground state.", "r²SCAN can give a metal moments that are too large, or that the real one lacks, and can choose the wrong order."], "caution": "The crystal's structure or ground state is in some doubt; see the notes after the results.", "values": {"log_moment_slope_with_log_volume": 0.53, "hydrostatic_bulk_modulus_GPa": 83.6}, "structure": {"cell": {"a": 4.229, "c": 10.821}, "sites": [["La", "2g", 0, 0.5, 0.2557], ["Mn", "1a", 0, 0, 0], ["Mn", "1b", 0.5, 0.5, 0], ["Mn", "1c", 0.5, 0.5, 0.5], ["Cu", "1d", 0, 0, 0.5], ["Ge", "2g", 0, 0.5, 0.6233], ["Ge", "2g", 0, 0.5, 0.8665]], "relaxed_in": "r²SCAN", "starting_structure": "a calculated one from the Materials Project"}, "ground_state": {"method": "r²SCAN", "program": "dft", "energy_above_hull_meV_per_atom": 15, "magnetic_order": "antiferromagnetic", "kind_of_order_is_decided_in_this_method": false}, "notes_on_the_results": {"notes": ["With 2% less and more volume (steps of 0.02 in ln V), and the shape and atoms relaxed, in the same magnetic order, the pressure changes by +1.75 and −1.60 GPa, which is a bulk modulus of 83.6 GPa. Each 1% of volume changes a by 0.31% and c by 0.39%.", "The integral of the spin density's size, which is 1.31 μB per atom, changes by −1.08% when squeezed and by +1.04% when stretched, so d ln m/d ln V is 0.53.", "The remaining notes are on the crystal's structure and ground state.", "The magnetic order is undecided, since the lowest states are too close to rank with confidence.", "In its magnetic order, a distortion shifts atoms by up to 0.04 Å, which is averaged out in the structure that is given."]}, "run_times": {"this_property": ["r²SCAN relaxation in a fixed cell, 6 runs (20 atoms, 252 k-points, spin-polarised): from 2.1 min (3 steps) to 7.5 min (4 steps) on 16 vCPUs, summing to 26 min."]}}